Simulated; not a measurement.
{"property": "adsorption energy", "adsorbate": "NO", "adsorbate_name": "nitric oxide", "adsorbate_formula": "NO", "surface": "bare Ni(111)", "series": ["Adsorption of light diatomic gases on bare Ni(111), changing the molecule", "Adsorption of NO on the close-packed faces of bare metals, changing the metal"], "definition": "The energy of the slab with one adsorbate, less those of the relaxed clean slab and the free adsorbate, so that a negative one means binding. It has no zero-point, thermal or spin–orbit term.", "method": "Plane-wave PAW DFT, with a dipole correction and Gaussian smearing of 0.2 eV, extrapolated to none. r²SCAN+rVV10 relaxed the slabs at a cutoff of 570 eV with a shifted 2×2 mesh, and their energies are single points with a shifted 3×3 mesh. rev-vdW-DF2, vdW-DF2 and RPBE each relaxed the lowest structure and its references again, with no search of its own (so a looser form may be lower in it) and with the slab scaled to its own lattice, at 510 eV (570 for vdW-DF2). The free adsorbate is in a box, at Γ with 0.01 eV of smearing. The DFT code's cutoffs are the middle of a smooth edge, and its single points have its search for lower electronic states. Its runs with the adsorbate are spin-polarised, with a free moment.", "slab": "The slab was cut from the bulk crystal, with 4 atomic layers. The lowest 2 are held at the bulk's places. Its cell has 64 Ni, and one adsorbate on one side, which is 1.20 per nm².", "search": "The learned potential PET-MAD with D3 and another learned potential proposed poses from 208 starts and 24 further moves. DFT took a few steps in 10 trials, and went on to relax 2. The search was for the whole molecule, and didn't look for its reactions, whose products may lie much lower. Starts were put in contact, so a barrier may lie between the gas and a structure here.", "known_errors": "Against 21 measured energies of atoms, CH₃, CO and NO on late transition metals, most at a higher coverage than ours, r²SCAN+rVV10 failed our check. It missed them by 0.55 eV on average (23% of their mean), always binding too strongly, and changes between like cases by 0.14 eV (38%). The other methods' errors in the energies were 20% in rev-vdW-DF2, 8% in vdW-DF2 and 8% in RPBE. For CO and NO alone r²SCAN+rVV10's error was 51%, and it put CO on another site on 4 of 5 metals where it is measured on top. Against the RPA on its own structures, on Cu, Ru, Mo and TiN, r²SCAN+rVV10 bound molecules more strongly by 0.42 eV on average (44%, in 38 cases), and atoms and radicals by 0.45 eV (12%, in 17). rev-vdW-DF2 did so by 21% and 13%. In 70 random cases, two searches that were at least as thorough as this one differed by over 0.05 eV in five (by up to 1.2 eV, or about 50%), and in a sixth only one of them found a minimum with the molecule whole. So a lower structure is missed in a few per cent or more. In 25 cases, 1.3 to 2 times the area moved the energy by 0.02 eV on average (1%), and 0.19 at most. On ten metallic faces two more held layers moved CO's and O's energies by 0.06 eV on average (2%), and by 0.13 at most.", "adsorption_energy_eV": {"r²SCAN+rVV10": -2.55, "rev-vdW-DF2": -2.66, "vdW-DF2": -1.99, "RPBE": -2.0}, "agreement": "The 4 functionals agree on the sign. They span 0.67 eV, or 26% of r²SCAN+rVV10's value.", "log10_of_the_desorption_rate_per_s": {"about": "Only an estimate, which takes the binding energy for the barrier. Its prefactor of 1e15 per second is assumed, and could be off by two or three powers of ten. Each 0.1 eV of error in the energy is about another, and r²SCAN+rVV10 mostly binds too strongly, so the true rate is probably higher, and may lie outside the range. A reaction may come first.", "150 °C": {"r²SCAN+rVV10": -15, "range_over_the_functionals": [-17, -9]}, "300 °C": {"r²SCAN+rVV10": -7, "range_over_the_functionals": [-8, -2]}}, "in_r²SCAN+rVV10": {"geometry": {"about": "A bond here is a distance within 0.4 Å of the sum of two covalent radii, or 0.3 Å with H.", "binding": "Its N is bonded to 3 Ni of the surface, in a hollow with no atom of the next layer beneath it.", "bonds_to_the_surface": {"adsorbate N to surface Ni": {"ang": [1.85, 1.85, 1.85], "bond_index_ICOBI": [0.43, 0.43, 0.43]}}, "height_of_its_lowest_N_over_the_outermost_Ni_ang": 1.26, "its_most_changed_bonds_free_and_adsorbed_ang": {"N–O": [[1.146, 1.204]]}, "largest_move_in_the_slab_but_for_H_ang": {"Ni": 0.09}, "shortest_distance_to_its_periodic_images_ang": 9.8}, "parts_of_the_energy_eV": {"straining_the_slab": 0.1, "straining_the_adsorbate": 0.15, "joining_the_two_in_those_shapes": -2.8}, "rVV10's_term_within_the_whole_eV": -0.17, "bader_charges_e": {"net_on_the_adsorbate's_atoms": -0.58, "at_its_closest_bonds_before_and_after": {"adsorbate N": [0.45, -0.17], "surface Ni": [-0.03, 0.14]}}, "dipole_of_the_free_adsorbate_debye": 0.18, "work_function_clean_and_covered_eV": [4.99, 5.27], "d_band_centre_of_the_clean_site_from_the_fermi_level_eV": {"Ni": -1.88}, "moments_muB": {"free_adsorbate": 1.0, "clean_slab": 50.65, "slab_with_the_adsorbate": 48.63, "of_which_on_the_adsorbate_by_hirshfeld": -0.29, "sum_of_the_slab's_atoms'_sizes_clean_and_covered": [50.6, 48.9]}, "vibrations": {"about": "Harmonic and unscaled. The slab is fixed but for atoms bonded to the adsorbate (unless 6.5 or more times as heavy as their partner), so some modes are partly the slab's. The zero-point change is with all of it fixed. The adsorbed list has only modes with over 12% of their kinetic energy on the adsorbate. Modes against the surface are rough, and those under 100 cm⁻¹ aren't listed.", "free_per_cm": [1957], "adsorbed_per_cm": [1521, 424, 418, 416, 236, 235, 231, 150, 117, 117], "change_of_zero_point_energy_on_adsorption_eV": 0.06}, "other_relaxed_structures": [{"binding": "Its N is bonded to 3 Ni of the surface, in a hollow with an atom of the next layer beneath it.", "closest_bonds": ["adsorbate N to surface Ni, 1.85 Å", "adsorbate N to surface Ni, 1.85 Å"], "energy_from_the_same_zero_eV": -2.51}], "structure": {"about": "In Å, from the slab's nearest atom, with z along the outward normal.", "cell_ang": [[9.801, 0.0, 0.0], [-4.901, 8.488, 0.0], [0.0, 0.0, 23.0]], "adsorbate": ["N 1.23 -0.71 1.19", "O 1.23 -0.71 2.39"], "nearest_atoms_of_the_slab": ["Ni 0.00 0.00 0.00", "Ni 2.47 0.00 0.00", "Ni 1.24 -2.14 0.00", "Ni 1.23 2.16 -0.09", "Ni -1.26 -2.15 -0.09", "Ni 3.73 -2.15 -0.09", "Ni 2.45 -1.42 -2.07", "Ni 0.01 -1.42 -2.07", "Ni 1.23 0.70 -2.07", "Ni -2.44 -0.01 -0.08"]}}, "as_the_other_functionals_relaxed_it": {"rev-vdW-DF2": {"lattice_longer_by_percent": 0.9, "bond_from_its_N_to_Ni_ang": 1.86}, "vdW-DF2": {"lattice_longer_by_percent": 4.4, "bond_from_its_N_to_Ni_ang": 1.91}, "RPBE": {"lattice_longer_by_percent": 2.5, "bond_from_its_N_to_Ni_ang": 1.89}}, "orbital_levels_from_the_vacuum_eV": {"about": "An empty level within 1.2 eV of the vacuum is left out.", "r²SCAN+rVV10": {"free_adsorbate": {"highest_filled": -4.91, "lowest_empty": -3.91}}}, "runs_below": "They are those on the slab with its adsorbate, and any that ran out of memory. The references' had like inputs, and are left out with their warnings. The first steps were stopped after six on purpose, which the DFT code can call a failure.", "run_times": ["relaxations with a learned potential, and not DFT (66 atoms): 20 s on one shared H100.", "search for poses with the learned potential PET-MAD-S 1.6.0 and D3 (66 atoms): 495 s on 16 vCPUs (AMD EPYC).", "r²SCAN+rVV10 first steps from several poses in the DFT code, 3 runs (66 atoms): 930 to 1,210 s each on 8 vCPUs (AMD EPYC, Intel Xeon).", "r²SCAN+rVV10 forces at displaced structures, for vibrations, in the DFT code (66 atoms): 3,139 s on 8 vCPUs (AMD EPYC).", "r²SCAN+rVV10 single point, 2 runs (66 atoms): 323 to 526 s each on 16 vCPUs (AMD EPYC).", "rev-vdW-DF2 relaxation (66 atoms): 75 s on 8 vCPUs (AMD EPYC).", "rev-vdW-DF2 single point (66 atoms): 136 s on 16 vCPUs (AMD EPYC).", "vdW-DF2 relaxation (66 atoms): 107 s on 8 vCPUs (AMD EPYC).", "vdW-DF2 single point (66 atoms): 150 s on 16 vCPUs (AMD EPYC).", "RPBE relaxation (66 atoms): 81 s on 8 vCPUs (AMD EPYC).", "RPBE single point (66 atoms): 116 s on 16 vCPUs (AMD EPYC)."]}